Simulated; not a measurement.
{"material": "amorphous SiO₂/largely crystalline HfO₂ with an oxide layer of 75% Lu and 25% La", "family": "dipole layers between amorphous silica and largely crystalline hafnia", "design": {"dopant": "La", "codopant": "Lu", "share": 75}, "added_cations_1e14_per_cm2": {"La": 1.81, "Lu": 5.44}, "method": "Learned potentials made this structure. NEP89 quenched the two films, and PET-MAD relaxed them, and then, with every mass set to 25 u, melted the middle of the stack at 5000 K, held it at 3200 K for 4.5 ps, cooled it to 1400 K in 9 ps and then to 100 K, and relaxed it. r²SCAN at 500 eV (PAW, Γ point, dipole correction) then relaxed it for up to 12 steps, towards 0.12 eV/Å. Atoms tagged 0 stayed where the potentials put them, and those tagged 2 moved as one body. The undoped stacks' and crystalline oxides' values were calculated beforehand in the DFT code, with the same PAW files. A threshold shift is the vacuum step of a blank, which is the same stack with a layer of HfO₂, less this stack's.", "check_against_measurements": "This method missed its check: for six elements, differences between mean shifts were 0.32 V off, where 0.25 was allowed and predicting no change gives 0.44. That supports a large change's direction, and not its size. The other quantities are unchecked. No measured shift was compared for Lu.", "limits": "There is no silicon channel, gate metal or fixed charge, and the layer was put at the interface by hand. The potentials have no explicit long-range electrostatics. PET-MAD's energies favour large dipoles more than r²SCAN's do, so it probably exaggerates differences between layers. The slab's free faces can set its gap. The melt's height is fixed by an assumed volume for each oxide, which the added thickness mostly repeats.", "note": "This is one small glass. Its step scatters from glass to glass by 0.6 to 1.2 V, depending on the layer, so only the mean of many is a prediction. A state's shares are as the DFT code divides it among the atoms, and another division would give other shares.", "zero_of_the_shifts": "The blank only adds HfO₂ to HfO₂, which should shift nothing, yet its vacuum step lies 0.26 ± 0.05 V from that of the stack with no layer, for an unknown cause. So the zero of these shifts is unsure by about that much, and those from the blank were mostly more negative than the measured ones.", "threshold_shift_of_all_cells_V": {"mean": -0.294, "standard_error": 0.073, "cells": 128, "mean_from_the_stack_with_no_layer": -0.029}, "r2SCAN": {"vacuum_step_hafnia_less_silica_eV": -1.082, "slab_gap_eV": 3.968, "highest_filled_state_shares": {"Si": 0.01, "O": 0.91, "Hf": 0.0, "Lu": 0.04, "La": 0.03}, "lowest_empty_state_shares": {"Si": 0.0, "O": 0.53, "Hf": 0.33, "Lu": 0.05, "La": 0.08}, "threshold_shift_V": -0.166, "largest_force_left_eV_per_angstrom": 0.115, "dopants": {"La": {"effective_coordination_number": 3.99, "oxygen_bond_angstrom": 2.306, "share_of_its_oxygens_on_Si": 0.56, "share_of_its_oxygens_on_Hf": 0.44}, "Lu": {"effective_coordination_number": 4.83, "oxygen_bond_angstrom": 2.161, "share_of_its_oxygens_on_Si": 0.48, "share_of_its_oxygens_on_Hf": 0.48}}, "Si_O_Si_bridges": 42, "oxygens_on_one_Si": 12, "O_O_bonds": 0}, "structure_from_the_learned_potentials": {"cell_angstrom": [10.5, 10.5, 29.0], "elements": "Si O O O O O O Si O Si O O Si O Si Si O O O O O O O Si O Si Si Si O Si O O Si O Si O O O Si Si O O O O O O Si Si O O O O O O Si Si O O O O O Si Si O O O O Si O Si O Si Hf O O Hf O O Hf Hf Hf O O Hf O O Hf O O O O O O Hf Hf O O Hf O O O O O O O O Hf O O Hf O O Hf Hf O O Hf O O O O O O Hf O Hf O O O Hf O O O Hf Hf Hf Hf O O O O O Hf Hf Lu O Lu O O O O Lu O O O O La O O Lu Lu O Lu La", "tags": "11101010101011101001100101010110001111101001011000011100110100110100000121111222111222112121221211121112111222122122121122212111121221212121222211111111111111111111", "positions_angstrom": [[3.024, 2.912, 13.591], [2.431, 10.197, 11.068], [4.738, 6.0, 10.226], [4.388, 4.452, 6.007], [2.504, 7.304, 10.944], [7.135, 4.186, 5.94], [0.079, 3.402, 11.58], [8.097, 5.47, 6.316], [3.575, 4.446, 13.518], [2.338, 1.19, 5.752], [6.521, 1.496, 9.726], [5.652, 2.505, 7.385], [4.925, 6.124, 8.566], [3.285, 6.128, 8.433], [7.046, 4.511, 11.947], [0.326, 8.301, 8.377], [7.945, 6.85, 10.02], [5.387, 7.601, 7.985], [7.51, 8.94, 6.918], [7.201, 0.818, 12.296], [1.476, 2.891, 14.095], [2.685, 3.723, 7.72], [7.8, 0.941, 7.509], [0.681, 4.017, 10.281], [9.202, 10.196, 5.363], [6.172, 1.619, 11.32], [0.176, 9.542, 5.694], [3.017, 6.029, 10.087], [9.549, 5.746, 5.615], [3.276, 1.102, 11.075], [9.515, 7.27, 12.192], [5.148, 8.707, 5.723], [6.307, 1.23, 8.156], [0.181, 9.492, 7.308], [2.811, 8.812, 10.255], [4.805, 0.807, 11.486], [9.86, 8.408, 9.639], [4.408, 8.784, 10.157], [8.583, 5.38, 9.495], [5.132, 10.328, 5.979], [6.133, 3.136, 11.89], [1.743, 5.409, 5.779], [5.978, 4.854, 8.221], [2.153, 4.748, 10.456], [0.517, 6.892, 7.586], [3.294, 1.754, 9.564], [8.648, 0.39, 15.15], [0.481, 6.482, 6.012], [0.49, 7.967, 5.227], [2.345, 2.781, 5.294], [3.814, 0.568, 5.434], [6.059, 8.814, 12.978], [1.824, 8.699, 8.972], [10.163, 5.212, 9.775], [2.765, 4.144, 6.149], [6.256, 7.944, 6.654], [7.717, 4.409, 10.442], [2.802, 2.209, 12.116], [8.501, 5.274, 7.891], [1.789, 9.246, 18.44], [6.557, 0.323, 5.316], [7.849, 10.387, 6.247], [7.329, 9.755, 12.719], [7.861, 9.058, 11.269], [1.267, 0.123, 5.122], [0.896, 2.808, 9.205], [5.297, 0.058, 7.605], [2.272, 2.344, 8.465], [1.971, 1.234, 7.335], [5.749, 4.013, 6.831], [7.004, 6.656, 6.036], [8.958, 7.888, 10.865], [9.965, 2.158, 23.443], [9.807, 0.215, 19.463], [7.146, 3.852, 20.221], [0.474, 5.643, 19.786], [5.845, 4.111, 15.762], [3.567, 3.907, 23.869], [2.124, 7.405, 22.348], [4.715, 5.655, 23.436], [2.934, 3.771, 18.409], [7.128, 0.508, 19.99], [9.719, 7.22, 19.97], [9.963, 5.657, 23.451], [5.965, 5.656, 21.851], [6.007, 0.405, 23.817], [0.4, 2.022, 19.788], [4.756, 7.246, 19.609], [8.815, 7.408, 23.878], [1.838, 0.481, 20.254], [8.818, 0.414, 23.878], [7.025, 2.31, 18.126], [8.816, 3.906, 23.873], [4.713, 9.152, 23.441], [0.306, 8.901, 19.789], [0.714, 9.15, 21.866], [1.773, 2.072, 18.326], [8.446, 3.918, 18.565], [4.683, 4.13, 19.429], [0.758, 3.909, 23.816], [7.12, 7.46, 20.221], [10.206, 8.218, 17.786], [9.583, 2.28, 17.983], [3.242, 9.154, 22.054], [1.782, 7.406, 20.252], [4.319, 2.053, 17.926], [1.002, 8.954, 16.403], [8.494, 2.158, 22.054], [0.758, 0.407, 23.816], [7.38, 7.407, 22.344], [9.812, 3.865, 20.024], [3.566, 7.405, 23.868], [9.965, 9.156, 23.453], [5.981, 5.724, 19.812], [8.493, 9.159, 22.067], [3.239, 5.656, 22.052], [8.244, 0.567, 18.102], [0.721, 2.156, 21.86], [1.846, 3.807, 20.192], [4.6, 0.5, 19.997], [0.713, 5.66, 21.864], [3.245, 2.154, 22.059], [6.007, 3.912, 23.816], [5.699, 2.182, 19.69], [3.567, 0.403, 23.872], [5.873, 9.158, 19.641], [2.009, 5.646, 18.418], [9.671, 10.378, 16.347], [7.325, 0.777, 16.044], [7.381, 0.408, 22.35], [4.453, 9.331, 18.163], [8.492, 5.658, 22.063], [6.006, 7.402, 23.812], [8.396, 7.281, 17.852], [7.378, 3.908, 22.344], [3.111, 0.348, 18.531], [4.713, 2.155, 23.448], [2.179, 0.144, 16.422], [5.967, 2.162, 21.866], [2.435, 7.471, 16.431], [0.757, 7.408, 23.826], [5.968, 9.151, 21.859], [2.129, 3.905, 22.343], [2.13, 0.404, 22.345], [9.924, 3.412, 13.468], [7.42, 9.139, 18.195], [5.479, 2.14, 16.036], [7.987, 7.082, 15.992], [6.179, 5.854, 12.342], [0.248, 7.67, 15.105], [10.225, 4.959, 14.88], [9.143, 6.655, 14.228], [7.215, 5.571, 18.236], [2.32, 4.016, 16.532], [8.128, 4.526, 13.14], [8.36, 9.754, 13.987], [0.933, 2.009, 16.068], [9.383, 1.679, 14.543], [3.986, 2.053, 14.59], [1.03, 5.764, 16.318], [5.896, 7.73, 11.161], [9.822, 5.418, 17.918], [3.075, 7.566, 18.458], [5.097, 5.613, 14.536]]}, "structure_after_r2SCAN": {"cell_angstrom": [10.5, 10.5, 29.0], "elements": "Si O O O O O O Si O Si O O Si O Si Si O O O O O O O Si O Si Si Si O Si O O Si O Si O O O Si Si O O O O O O Si Si O O O O O O Si Si O O O O O Si Si O O O O Si O Si O Si Hf O O Hf O O Hf Hf Hf O O Hf O O Hf O O O O O O Hf Hf O O Hf O O O O O O O O Hf O O Hf O O Hf Hf O O Hf O O O O O O Hf O Hf O O O Hf O O O Hf Hf Hf Hf O O O O O Hf Hf Lu O Lu O O O O Lu O O O O La O O Lu Lu O Lu La", "tags": "11101010101011101001100101010110001111101001011000011100110100110100000121111222111222112121221211121112111222122122121122212111121221212121222211111111111111111111", "positions_angstrom": [[2.979, 2.567, 13.745], [2.429, 10.157, 11.055], [4.694, 5.941, 10.223], [4.388, 4.452, 6.007], [2.431, 7.257, 10.901], [7.135, 4.186, 5.94], [0.067, 3.386, 11.631], [8.097, 5.47, 6.316], [3.682, 4.014, 13.934], [2.338, 1.19, 5.752], [6.555, 1.45, 9.717], [5.652, 2.505, 7.385], [4.916, 6.123, 8.565], [3.276, 6.125, 8.411], [7.035, 4.358, 11.862], [0.326, 8.301, 8.377], [7.917, 6.751, 9.984], [5.387, 7.601, 7.985], [7.51, 8.94, 6.918], [7.253, 0.744, 12.257], [1.373, 2.487, 14.078], [2.685, 3.723, 7.72], [7.8, 0.941, 7.509], [0.677, 3.97, 10.315], [9.202, 10.196, 5.363], [6.174, 1.514, 11.294], [0.176, 9.542, 5.694], [2.981, 5.991, 10.058], [9.549, 5.746, 5.615], [3.296, 1.044, 11.063], [9.463, 7.061, 12.127], [5.148, 8.707, 5.723], [6.307, 1.23, 8.156], [0.181, 9.492, 7.308], [2.795, 8.766, 10.248], [4.826, 0.677, 11.428], [9.85, 8.343, 9.638], [4.386, 8.683, 10.162], [8.593, 5.305, 9.485], [5.132, 10.328, 5.979], [6.05, 3.041, 11.823], [1.743, 5.409, 5.779], [5.978, 4.854, 8.221], [2.155, 4.696, 10.46], [0.517, 6.892, 7.586], [3.295, 1.743, 9.569], [8.609, -0.092, 15.224], [0.481, 6.482, 6.012], [0.49, 7.967, 5.227], [2.345, 2.781, 5.294], [3.814, 0.568, 5.434], [5.973, 8.847, 12.918], [1.819, 8.704, 8.955], [10.171, 5.154, 9.768], [2.765, 4.144, 6.149], [6.256, 7.944, 6.654], [7.754, 4.273, 10.398], [2.897, 2.129, 12.156], [8.501, 5.274, 7.891], [1.476, 8.511, 18.529], [6.557, 0.323, 5.316], [7.849, 10.387, 6.247], [7.318, 9.659, 12.664], [7.842, 8.932, 11.246], [1.267, 0.123, 5.122], [0.897, 2.77, 9.227], [5.297, 0.058, 7.605], [2.272, 2.344, 8.465], [1.971, 1.234, 7.335], [5.749, 4.013, 6.831], [7.004, 6.656, 6.036], [8.934, 7.767, 10.833], [9.61, 1.381, 23.495], [9.506, -0.572, 19.54], [6.851, 3.087, 20.244], [0.131, 4.868, 19.818], [6.074, 3.14, 15.837], [3.212, 3.13, 23.921], [1.77, 6.628, 22.4], [4.361, 4.878, 23.488], [2.64, 3.008, 18.514], [6.828, -0.3, 20.037], [9.37, 6.435, 19.936], [9.608, 4.88, 23.503], [5.61, 4.879, 21.903], [5.652, -0.372, 23.869], [0.1, 1.257, 19.814], [4.473, 6.441, 19.634], [8.461, 6.631, 23.93], [1.531, -0.247, 20.314], [8.464, -0.363, 23.93], [6.717, 1.489, 18.195], [8.462, 3.129, 23.925], [4.359, 8.376, 23.493], [-0.039, 8.11, 19.83], [0.36, 8.373, 21.918], [1.484, 1.308, 18.352], [8.144, 3.14, 18.547], [4.389, 3.371, 19.498], [0.403, 3.132, 23.868], [6.795, 6.69, 20.32], [9.911, 7.48, 17.755], [9.279, 1.485, 18.07], [2.888, 8.377, 22.106], [1.425, 6.634, 20.315], [4.042, 1.302, 18.003], [0.798, 8.278, 16.458], [8.14, 1.381, 22.106], [0.404, -0.37, 23.868], [7.026, 6.63, 22.396], [9.487, 3.119, 20.026], [3.212, 6.628, 23.92], [9.611, 8.38, 23.505], [5.717, 4.956, 19.86], [8.139, 8.382, 22.119], [2.884, 4.879, 22.104], [7.968, -0.214, 18.196], [0.367, 1.379, 21.912], [1.511, 3.021, 20.253], [4.307, -0.264, 20.072], [0.358, 4.883, 21.916], [2.891, 1.377, 22.111], [5.653, 3.135, 23.868], [5.391, 1.415, 19.746], [3.213, -0.374, 23.924], [5.605, 8.361, 19.689], [1.699, 4.873, 18.501], [9.652, 9.752, 16.305], [7.236, 0.06, 16.102], [7.026, -0.369, 22.402], [4.173, 8.548, 18.252], [8.137, 4.881, 22.115], [5.652, 6.625, 23.864], [8.151, 6.484, 17.724], [7.023, 3.132, 22.396], [2.836, -0.415, 18.61], [4.359, 1.378, 23.5], [2.127, -0.642, 16.514], [5.613, 1.385, 21.918], [2.167, 6.736, 16.552], [0.402, 6.631, 23.878], [5.613, 8.374, 21.911], [1.774, 3.128, 22.395], [1.776, -0.373, 22.397], [9.818, 2.947, 13.467], [7.164, 8.321, 18.214], [5.304, 1.314, 16.142], [7.696, 6.309, 15.835], [6.264, 5.727, 12.298], [0.096, 7.156, 15.043], [10.077, 4.508, 14.789], [9.057, 6.214, 14.086], [6.928, 4.857, 18.244], [2.109, 3.283, 16.621], [8.01, 4.197, 13.145], [8.361, 9.482, 13.893], [1.006, 1.258, 15.969], [9.299, 1.282, 14.75], [3.728, 1.478, 14.719], [0.876, 5.042, 16.322], [5.861, 7.624, 11.214], [9.52, 4.655, 17.875], [2.76, 6.804, 18.564], [5.629, 4.848, 14.675]]}, "run_times": ["melt and quench of 2 cells with the learned potential PET-MAD, 64 runs (164 atoms): 2,063 to 4,478 s each on 4 vCPUs (AMD EPYC, Intel Xeon).", "r²SCAN relaxation, 128 runs (164 atoms): 134 to 1,118 s each on 16 vCPUs (AMD EPYC, Intel Xeon).", "HSE06 single point, 4 runs (164 atoms): 460 to 933 s each on 16 vCPUs (AMD EPYC, Intel Xeon)."]}